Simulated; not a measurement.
{"formula": "CrV2Cl6", "space_group": "P-1", "property": "relaxed structure and formation energy", "method": {"name": "r²SCAN+U+rVV10 (U = 1 eV on Cr and 1 eV on V)", "program": "dft", "known_error": "On oxides and halides with a U in our tests, it missed measured formation enthalpies by 0.03 eV per atom and volumes by 2% on average. Its competing phases and elements may have used any of our builds. Put on one zero, their energies agreed within 0.13 meV per atom in nine of ten, but about one magnetic run in fifty ended in another state."}, "notes": ["A learned potential took the relaxation's first steps, and DFT finished it. No distortion of lower symmetry was looked for, except any that an order of spins or orbitals brings, so the crystal may be unstable against one.", "The hull is built from a list of measured and predicted phases of these elements, in the same method. Most of those were relaxed by a learned potential and then loosely by DFT, which in a few left the potential's cell as it was.", "The energies of the metals with a U, and of O₂, F₂ and Cl₂, each have a shift that is fitted to measured formation enthalpies.", "A label such as Cl1 counts that element's sites, in the structure's order.", "The formation energy is relative to Cr's fitted energy, V's fitted energy and Cl₂'s fitted energy.", "Our list of phases has no other structure of this formula, so none was compared.", "Its gap is called direct or indirect in the zone of the magnetic cell, which is twice as large as the crystal's primitive cell and folds its bands.", "In our tests on five chlorides and bromides, the gap in r²SCAN with a U was up to 1.5 eV too narrow.", "r²SCAN+U+rVV10 can choose the wrong magnetic order, or give one to a crystal that really has none.", "With a U, an order of the d orbitals can distort a crystal far more than it really does."], "caution": "Some of these results are doubtful; see the notes after them.", "values": {"formation_energy_eV_per_atom": -1.524, "energy_above_hull_meV_per_atom": 6, "band_gap_eV": 1.53, "gap_is_direct": false, "least_direct_gap_eV": 1.59, "density_g_per_cm3": 3.1, "volume_Å3_per_atom": 21.85, "magnetic_order": "antiferromagnetic", "kind_of_order_is_decided_in_this_method": true, "net_moment_μB_per_formula_unit": 0.0, "dimensions_of_bonding": 2, "is_polar": false, "nearest_neighbours_Å": {"Cr–Cl": 2.38, "V–Cl": 2.48}, "neighbours": {"Cr": "6 Cl (2 at 2.38, 2 at 2.47 and 2 at 2.71 Å) [CrCl₆ octahedron, uneven bonds, angles 84 to 96°]", "V": "6 Cl at 2.48 to 2.51 Å [VCl₆ octahedron, angles 86 to 93°]", "Cl1": "1 Cr at 2.47 Å and 2 V at 2.49 and 2.51 Å", "Cl2": "3 V (1 at 2.49 and 2 at 2.50 Å)", "Cl3": "2 Cr at 2.38 and 2.71 Å and 1 V at 2.48 Å"}, "shortest_distances_of_other_pairs_Å": {"Cr–V": 3.52, "V–V": 3.57, "Cr–Cr": 3.6}, "lowest_mixture_of_other_formulas": [{"formula": "VCl2", "space_group": "P-3m1", "share_of_atoms": 0.667, "formation_energy_eV_per_atom": -1.623, "structure_is_from": "the Materials Project"}, {"formula": "CrCl2", "space_group": "Pnnm", "share_of_atoms": 0.333, "formation_energy_eV_per_atom": -1.346, "structure_is_from": "the Materials Project"}], "energy_above_that_mixture_meV_per_atom": 6}, "structure": {"cell": {"a": 3.603, "b": 6.855, "c": 8.444, "alpha": 75.92, "beta": 89.43, "gamma": 76.71}, "sites": [["Cr", "1a", 0, 0, 0], ["V", "2i", 0.3081, 0.3364, 0.6679], ["Cl", "2i", 0.0718, 0.9309, 0.3004], ["Cl", "2i", 0.3083, 0.3967, 0.3646], ["Cl", "2i", 0.3165, 0.2755, 0.9692]], "relaxed_in": "r²SCAN+U+rVV10 (U = 1 eV on Cr and 1 eV on V)", "before_relaxation": {"source": "a calculated one from the Alexandria database", "space_group": "C2/m", "cell": {"a": 13.697, "b": 3.593, "c": 9.755, "beta": 110.42}, "sites": [["Cr", "2a", 0, 0, 0], ["V", "4i", 0.3378, 0, 0.6588], ["Cl", "4i", 0.033, 0, 0.3016], ["Cl", "4i", 0.2961, 0, 0.3888], ["Cl", "4i", 0.3692, 0, 0.9248]]}}, "notes_on_the_results": {"notes": ["The crystal's relaxation began in space group C2/m with 9 atoms in the primitive cell, and didn't keep that symmetry.", "Through its 6 Cl, Cr shares edges with 2 Cr and 4 V. Through its 6 Cl, V shares edges with 2 Cr and 4 V.", "The strongest bonds, judged by their lengths, form layers, and the shortest contact between those is Cl–Cl at 3.53 Å.", "Occupations of the d shells' natural orbitals, out of 1 for each spin, with U = 1 eV on Cr and 1 eV on V: Cr, majority 0.99 × 3, 0.98, 0.28 and minority 0.17, 0.09, 0.05, 0.04, 0.03; V, majority 0.99 × 2, 0.98, 0.16 × 2 and minority 0.13 × 2, 0.04, 0.03 × 2.", "The electrons with a U may settle in several states, and this is the lowest that a search found in this cell. The orbitals with a U have less symmetry than the starting structure, and the atoms were free to follow."]}, "run_times": {"relaxation_and_ground_state": ["The learned potential PET-OMat, first guess at the structure, which DFT may not use (9 atoms): 8 s on 4 vCPUs (Intel Xeon).", "r²SCAN+U+rVV10 single point, 18 runs (9 atoms, spin-polarised): from 9 s (36 k-points, light settings) to 22 s (60 k-points) on 4 vCPUs (Intel Xeon), summing to 4.1 min.", "r²SCAN+U+rVV10 single point, 38 runs (spin-polarised): from 5 s (18 atoms, 18 k-points, light settings) to 24 s (18 atoms, 60 k-points, light settings) on 16 vCPUs (Intel Xeon), summing to 6.5 min.", "r²SCAN+U+rVV10 search for the lowest filling of the orbitals, 3 runs (spin-polarised, light settings): from 28 s (18 atoms, 8 k-points) to 96 s (9 atoms, 16 k-points) on 4 vCPUs (Intel Xeon), summing to 2.9 min.", "r²SCAN+U+rVV10 relaxation, 14 runs (spin-polarised): from 12 s (9 atoms, 108 k-points, 2 steps) to 52 s (18 atoms, 144 k-points, 2 steps) on 16 vCPUs (Intel Xeon), summing to 7.3 min.", "r²SCAN+U+rVV10 single point with band energies, 2 runs (18 atoms, 144 k-points, spin-polarised): 70 s (bands at 75 k-points) and 76 s (bands at 105 k-points) on 16 vCPUs (Intel Xeon).", "Together these used 4.8 vCPU-hours."]}}